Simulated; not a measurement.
{"formula": "Ni2RhSb", "space_group": "I-4m2", "property": "orbital make-up of the electronic states", "method": {"name": "r²SCAN, with Löwdin's projections of the states", "program": "our DFT code", "known_error": "In our tests on 61 crystals, our DFT code and VASP agreed within 0.05 eV on a centre and 1 point on a share nine times in ten, but another choice of orbitals often changes a share by 10 to 60% of itself, and typically moves a centre by 0.1 eV, or by 0.3 for an early metal's d and 0.7 for a metal's p."}, "notes": ["Our DFT code projects the states on free atoms' orbitals, made orthogonal by Löwdin's method, and our own script averages over energy, so counts and shares are approximate.", "A shell's centre is the mean energy of the middle 80% of its filled states, over all its element's atoms, and its marks are the means around their 10% and 90% points. Its count includes its share of the bonds, so a formally empty shell has one too.", "Energies are from the Fermi level, and states are counted down to −12 eV, or −17 for Sb 5s and Sb 5p. A shell may have gaps between its marks, so its centre is a mean and needn't be a level. Weight in a distant band can pull a mark far out, and the centre too.", "Densities of states are of both spins, and are converged to about 5%, except beside narrow peaks and in dips. Those at the Fermi level are averaged over about 0.1 eV, so beside a steep edge they take in its tail.", "The rest of the states lies in shells that aren't named, such as most elements' outer s, or in no orbital, as between the atoms. Most metals' empty p shells aren't projected on, so their neighbours' counts and shares take in part of that weight.", "These states are calculated without spin–orbit coupling, which would split Sb 5p."], "structure": {"cell": {"a": 3.841, "c": 7.321}, "sites": [["Ni", "2a", 0, 0, 0], ["Ni", "2c", 0, 0.5, 0.25], ["Rh", "2b", 0, 0, 0.5], ["Sb", "2d", 0, 0.5, 0.75]], "relaxed_in": "r²SCAN", "starting_structure": "a calculated one from the Alexandria database"}, "values": {"filled_shells": {"Ni 3d": {"electrons_per_atom": 8.9, "centre_eV": -1.68, "lower_mark_eV": -3.6, "upper_mark_eV": -0.4}, "Rh 4d": {"electrons_per_atom": 8.5, "centre_eV": -2.94, "lower_mark_eV": -5.4, "upper_mark_eV": -0.7}, "Sb 5s": {"electrons_per_atom": 1.5, "centre_eV": -11.12, "lower_mark_eV": -12.2, "upper_mark_eV": -6.2}, "Sb 5p": {"electrons_per_atom": 3.4, "centre_eV": -5.22, "lower_mark_eV": -7.1, "upper_mark_eV": -2.1}}, "states_at_the_fermi_level_per_eV_per_atom": 0.69, "mean_states_per_eV_per_atom_in_ranges_from_the_fermi_level": {"−1.5 to 0 eV": 1.8, "−0.3 to 0 eV": 1.25, "0 to 0.3 eV": 0.55, "0 to 1.5 eV": 0.49}, "shares_at_the_fermi_level_percent": {"Ni 3d": 61, "Rh 4d": 24, "Sb 5p": 7, "Sb 5s": 1, "the rest": 6}, "states_at_the_fermi_level_per_eV_per_atom_of_its_element": {"Ni 3d": 0.84, "Rh 4d": 0.68, "Sb 5s": 0.037, "Sb 5p": 0.21}}, "ground_state": {"method": "r²SCAN", "program": "our DFT code", "energy_above_hull_meV_per_atom": 104, "magnetic_order": "none"}, "notes_on_the_results": {"notes": ["Within 1.5 eV of the Fermi level the density of states, per eV and atom and averaged over about 0.1 eV, is highest (3.07) at −1.20 eV. It stays above half of that from −2.48 to −0.83 eV, which reaches beyond those 1.5 eV. Within 1.5 eV of the Fermi level it is lowest (0.31) at the upper end of that range."]}, "run_times": {"this_property": ["Our DFT code, r²SCAN single point with density of states (4 atoms, 10×10×10 k-mesh, 19×19×19 k-mesh for the density of states): 65 s on 4 vCPUs (Intel Xeon)."]}}